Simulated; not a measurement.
{"formula": "Rb6ZnS4", "space_group": "P6_3mc", "property": "orbital make-up of the electronic states", "method": {"name": "r²SCAN+rVV10, with Löwdin's projections of the states", "program": "our DFT code", "known_error": "In our tests on 61 crystals, our DFT code and VASP agreed within 0.05 eV on a centre and 1 point on a share nine times in ten, but another choice of orbitals often changes a share by 10 to 60% of itself, and typically moves a centre by 0.1 eV, or by 0.3 for an early metal's d and 0.7 for a metal's p."}, "notes": ["Our DFT code projects the states on free atoms' orbitals, made orthogonal by Löwdin's method, and our own script averages over energy, so counts and shares are approximate.", "A shell's centre is the mean energy of the middle 80% of its filled states, over all its element's atoms, and its marks are the means around their 10% and 90% points. Its count includes its share of the bonds, so a formally empty shell has one too.", "In our tests against measurement (in arXiv:1505.05245 and arXiv:2007.11150), r²SCAN put the d states of Zn and Cd 1.6 to 3.2 eV too high.", "Energies are from the valence-band top, and states are counted down to −17 eV. A shell may have gaps between its marks, so its centre is a mean and needn't be a level. Weight in a distant band can pull a mark far out, and the centre too.", "The shares of the highest filled and the lowest empty state are means over any states that are degenerate with them. Those within 0.3 eV can differ, since a flatter band nearby can outweigh that state.", "These states are calculated without spin–orbit coupling, which would split Rb 4p.", "The remaining notes are on the crystal's structure and ground state.", "The gap in r²SCAN+rVV10 is typically 20 to 30% too narrow, by our tests."], "caution": "Some of these results are doubtful; see the notes after them.", "values": {"filled_shells": {"Rb 4p": {"electrons_per_atom": 6.0, "centre_eV": -10.62, "lower_mark_eV": -11.3, "upper_mark_eV": -10.1}, "Zn 3d": {"electrons_per_atom": 10.0, "centre_eV": -5.28, "lower_mark_eV": -5.3, "upper_mark_eV": -5.2}, "S 3p": {"electrons_per_atom": 5.4, "centre_eV": -0.67, "lower_mark_eV": -2.1, "upper_mark_eV": -0.1}}, "shares_within_0.3_eV_of_the_valence_band_top_percent": {"S 3p": 92, "Zn 3d": 2, "the rest": 6}, "shares_within_0.3_eV_of_the_conduction_band_bottom_percent": {"S 3p": 6, "the rest": 94}, "shares_of_the_highest_filled_state_percent": {"S 3p": 94, "Zn 3d": 3, "the rest": 4}, "shares_of_the_lowest_empty_state_percent": {"S 3p": 1, "the rest": 99}}, "structure": {"cell": {"a": 10.103, "c": 7.899}, "sites": [["Rb", "6c", 0.1466, 0.8534, 0], ["Rb", "6c", 0.472, 0.528, 0.3168], ["Zn", "2b", "1/3", "2/3", 0.7036], ["S", "2b", "1/3", "2/3", 0.01], ["S", "6c", 0.2015, 0.7985, 0.6089]], "relaxed_in": "r²SCAN+rVV10", "starting_structure": "a guess, made by putting other elements into another crystal's structure, and relaxing or resizing it with learned potentials"}, "ground_state": {"method": "r²SCAN+rVV10", "program": "our DFT code", "energy_above_hull_meV_per_atom": 0, "magnetic_order": "none"}, "notes_on_the_results": {"notes": ["The highest energy at which Rb 4p holds most of the states is −9.70 eV, and the next band begins 4.35 eV above that.", "The rest of the states lies in shells that aren't named, such as most elements' outer s, or in no orbital, as between the atoms. At the conduction-band bottom it is so large that the named shells are a poor description. Most metals' empty p shells aren't projected on, so their neighbours' counts and shares take in part of that weight."]}, "run_times": {"this_property": ["Our DFT code, r²SCAN+rVV10 single point with density of states (22 atoms, 36 k-points, 7×7×7 k-mesh for the density of states): 65 s on 16 vCPUs (Intel Xeon)."]}}